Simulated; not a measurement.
{"formula": "CuZn3InS5", "space_group": "P1", "property": "point defect", "of": {"defect": "N on S's site", "site": ["S", "1a", 0.3657, 0.4143, 0.7971]}, "method": {"name": "r²SCAN supercell at one k-point, searched from several starting structures in PBEsol, corrected for its size, and set against HSE06's band edges", "program": "VASP 6.6.1, with our DFT code for the band edges and the permittivity, and pydefect 0.10.1 for the correction", "known_error": "Twenty-four acceptors' levels were 0.26 eV from measured ones on average, and mostly too deep, and localised holes were up to 0.8 eV too deep; formation energies were 0.5 eV off for Schottky and Frenkel pairs, nearly all in halides, and a like calculation of neutral oxygen vacancies was 0.8 eV off."}, "notes": ["N₂ is taken as no richer than at 1000 K and 1 bar, and all else is at 0 K.", "Only the nearest neighbours are listed, so longer bonds may be left out.", "The remaining notes are on the crystal's structure and ground state.", "r²SCAN puts Cu's and Ag's filled d levels too high, so such a compound's gap is typically 0.6 to 1.1 eV too narrow, and can close."], "caution": "Some of these results are doubtful; see the notes after them.", "structure": {"cell": {"a": 6.321, "b": 6.658, "c": 10.172, "alpha": 109.11, "beta": 90.02, "gamma": 89.97}, "sites": [["Cu", "1a", 0, 0, 0], ["Cu", "1a", 0.4993, 0.8712, 0.3973], ["Zn", "1a", 0.0033, 0.2028, 0.4015], ["Zn", "1a", 0.4972, 0.265, 0.2067], ["Zn", "1a", 0.496, 0.4629, 0.5892], ["Zn", "1a", 0.4987, 0.6697, 0.0017], ["Zn", "1a", 0.9903, 0.4022, 0.7944], ["Zn", "1a", 0.9972, 0.7995, 0.598], ["In", "1a", 0.499, 0.0616, 0.7994], ["In", "1a", 0.9978, 0.5984, 0.1997], ["S", "1a", 0.3627, 0.9988, 0.0099], ["S", "1a", 0.3657, 0.4143, 0.7971], ["S", "1a", 0.3674, 0.7907, 0.5868], ["S", "1a", 0.3694, 0.1957, 0.3999], ["S", "1a", 0.3907, 0.6001, 0.2006], ["S", "1a", 0.8624, 0.88, 0.4077], ["S", "1a", 0.8675, 0.2478, 0.1984], ["S", "1a", 0.8677, 0.6714, 0.9895], ["S", "1a", 0.8672, 0.4698, 0.5974], ["S", "1a", 0.8913, 0.0678, 0.8014]], "relaxed_in": "r²SCAN", "starting_structure": "a calculated one from the Materials Project"}, "values": {"host_band_gap_eV": 2.18, "stable_charges": [0, -1], "further_charges_may_be_stable": true, "transition_levels": [{"charges": "0/-1", "above_valence_band_eV": 0.33, "below_conduction_band_eV": 1.85, "kind": "hole localised at the defect"}], "formation_energy_with_fermi_level_at_valence_band_top_eV": {"0": 2.7, "-1": 3.03}, "formation_energy_with_fermi_level_in_mid_gap_eV": 1.94, "growth_for_these_energies": {"favours_the_defect": "most", "chemical_potentials_from_elements_at_0_K_eV": {"N": -1.03, "S": -1.16}, "in_equilibrium_with": ["the phases into which the crystal would decompose, in its place", "elemental Cu", "N₂ gas at 1000 K and 1 bar", "solid CuInS₂ from the Materials Project", "solid InS from the Materials Project"]}, "unpaired_electrons": {"0": 1, "-1": 0}, "capture_of_a_carrier": {"charge_before": 0, "captures": "electron", "zero_phonon_line_eV": 1.85, "relaxation_energy_eV": 0.15, "mean_phonon_energy_meV": null, "huang_rhys_factor": null, "classical_barrier_to_nonradiative_capture_eV": null, "emission_peak_if_radiative_eV": 1.7, "emission_width_at_300_K_eV": 0.21}}, "ground_state": {"method": "r²SCAN", "program": "our DFT code", "energy_above_hull_meV_per_atom": 11, "magnetic_order": "none"}, "notes_on_the_results": {"notes": ["Charges from +1 to −1 were calculated, in a supercell of 80 atoms whose images lie 12.0 Å apart. There, at one mean-value k-point, away from Γ, VASP relaxed twelve defect structures with PBEsol, and then, with r²SCAN, the best at each charge that the defect held. A relaxation stops, often at its first step in the second functional, once it is predicted to gain under 4 meV more in the first or 8 meV in the second, and that gain is counted. One that runs out of steps may have up to 50 meV left. The size correction (after Kumagai and Oba) uses a static permittivity of 8.9 to 9.6 by axis. Of three sites it is on the one that is lowest at a charge of −1, by 0.33 and 0.69 eV in PBEsol. Its other charges were started only there, and on another site its levels may differ. Of the ten sites that S has, only three were calculated.", "Aligned by the mean electrostatic potential, HSE06's valence-band top lies 0.68 eV below r²SCAN's, and its conduction-band bottom 0.16 eV above r²SCAN's, whose gap is 1.33 eV with the supercell's settings. Unless it is said below, a deep level stays put while those edges move, so its depth changes by that edge's shift.", "At the level (0/−1) the hole is localised on a single Cu (one with 4 S neighbours). Its energy is taken from the orbital that it empties, in the distorted cell with that orbital filled, since r²SCAN would spread it out, and moves with the valence-band top from r²SCAN to HSE06. It isn't known whether the defect can turn positive, since no starting structure put a second hole into the first one's distortion.", "At a charge of −1, it has 3 Zn at 1.99 Å and 1 In at 2.14 Å, where S had 3 Zn at 2.38 Å and 1 In at 2.50 Å. At a charge of 0 the defect has the localised hole. 62% of its orbital is on one Cu, with 8% on one S nearby. The Cu's 4 bonds to S, of 2.32 Å, change by between −0.03 and +0.05 Å.", "These energies put the crystal 11 meV per atom above its competing phases of other formulas, which is within the functional's error, so it is taken as level with them, which narrows the chemical potentials' range or fixes them.", "At a charge of 0 the defect can capture an electron from the conduction-band bottom, which frees 1.85 eV. The atoms then move, by 1.5 amu^½ Å in mass-weighted distance, and give 0.15 eV to phonons, so the emission peaks at 1.70 eV. Of that relaxation, 0.08 eV is the correction for the cell's size, mostly for the ions' polarisation beyond it. The motion and its forces are only those within the cell. They relax too little within the cell for the phonons' energy to be told from noise, but by a classical estimate the band is 0.21 eV wide at half its height at 300 K. As it came, that energy is 28 meV, for a Huang–Rhys factor of 5.5, which is only for information. The two states' parabolas cross 4.8 eV up, which is the classical barrier to capture without light. Any error in HSE06's gap passes into these energies. With so little relaxation the barrier can't be told from noise either. In our tests in GaN, this method's emission peaks were 0.15 to 0.9 eV too low."]}, "run_times": {"this_property": ["Our DFT code, r²SCAN single point (20 atoms, 24 k-points): 15 s on 4 vCPUs (AMD EPYC 9R45).", "Our DFT code, HSE06 single point (20 atoms, 36 k-points): 3.3 min on 32 vCPUs (AMD EPYC).", "Our DFT code, r²SCAN single point with band energies (20 atoms, 75 k-points, bands at 4 k-points): 21 s on 16 vCPUs (AMD EPYC).", "Our DFT code, r²SCAN DFPT Γ-point phonons, permittivity and Born charges with their ground state (20 atoms, 60 k-points, further k-points of its own for the field's response): 7.4 min on 16 vCPUs (AMD EPYC).", "pydefect, finite-size charge corrections, 14 runs: 1 to 3 s each on 4 vCPUs, summing to 31 s.", "Its runs, timed or not, include those on the perfect crystal, and any on an element, but not those behind its hull of competing phases."]}}